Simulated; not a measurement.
{"series": "Exchange of hydroxide, oxide or water for C₆H₆O₂, to give Ge(IV) with n × catecholate, at a net charge of −2", "what_changes": "the number of ligands, n", "about": "These values are gathered from the members' own records, and the series may have further members that aren't given here. A pair of members is compared in the methods that have both. The methods disagree on it if two put it in opposite orders, each by more than any stated margin, and it's otherwise too close to tell if one is within that margin. Signs are counted likewise. A percentage is null where the mean size is within the margin. Agreement between methods doesn't show that they're right.", "quantities": [{"quantity": "log₁₀ K of exchange, with 12 outer waters", "methods_and_checks": ["Single points in def2-TZVPD and SMD water, with any CCSD(T) in a local approximation (DLPNO) and near its basis limit, on B3LYP-D4's structures and vibrations of the lowest forms that a learned potential proposed, at 25 °C. Any CCSD(T) has ωB97M-V's outer waters. All methods share their arrangements, which scatter by about 6 kJ/mol a solute, so small differences between members may be chance. We found too few measured constants of this sort to check it. As a rough guide, this is the check of our binding constants. Against 553 binding constants that were measured, or follow from measured constants, ωB97M-V's values with 12 outer waters were 2.5 powers of ten off on average (50% of their mean size), with a mean error of +1.8."], "members": [{"member": "n = 1", "note": "[Ge(OH)₆]²⁻ + C₆H₆O₂ ⇌ [Ge(C₆H₄O₂)(OH)₄]²⁻ + 2 H₂O.", "ωB97M-V": 9.9, "PBE0-D3(BJ)": 11.3, "r²SCAN-D4": 10.1, "CCSD(T)": 11.5}, {"member": "n = 2", "note": "[Ge(C₆H₄O₂)(OH)₄]²⁻ + C₆H₆O₂ ⇌ [Ge(C₆H₄O₂)₂(OH)₂]²⁻ + 2 H₂O.", "ωB97M-V": 6.9, "PBE0-D3(BJ)": 8.6, "r²SCAN-D4": 6.9}], "agreement": {"margin": 0.5, "all methods": {"on_each_member's_sign": {"agree": 2, "disagree": 0}, "on_each_pair's_order": {"agree": 1, "disagree": 0}}, "PBE0-D3(BJ) against ωB97M-V": {"on_each_member's_sign": {"agree": 2, "disagree": 0}, "on_each_pair's_order": {"agree": 1, "disagree": 0}, "mean_difference": 1.55, "mean_absolute_difference_as_percent_of_the_mean_size": 18.5, "mean_absolute_difference_in_changes_between_members_as_percent_of_their_mean_size": 10.0}, "r²SCAN-D4 against ωB97M-V": {"on_each_member's_sign": {"agree": 2, "disagree": 0}, "on_each_pair's_order": {"agree": 1, "disagree": 0}, "mean_difference": 0.1, "mean_absolute_difference_as_percent_of_the_mean_size": 1.2, "mean_absolute_difference_in_changes_between_members_as_percent_of_their_mean_size": 6.7}}}, {"quantity": "log₁₀ K of exchange, with no outer waters", "methods_and_checks": ["Single points in def2-TZVPD and SMD water, with any CCSD(T) in a local approximation (DLPNO) and near its basis limit, on B3LYP-D4's structures and vibrations of the lowest forms that a learned potential proposed, at 25 °C. Each species' form was chosen by ωB97M-V, allowing for outer waters, and so needn't be its lowest without them, or in another method. We found too few measured constants of this sort to check it. As a rough guide, this is the check of our binding constants. Against 553 binding constants that were measured, or follow from measured constants, ωB97M-V's values with no outer waters were 9.3 powers of ten off on average (185% of their mean size), with a mean error of +9.3."], "members": [{"member": "n = 1", "note": "[Ge(OH)₆]²⁻ + C₆H₆O₂ ⇌ [Ge(C₆H₄O₂)(OH)₄]²⁻ + 2 H₂O.", "ωB97M-V": 13.1, "PBE0-D3(BJ)": 13.7, "r²SCAN-D4": 13.8, "LC-ωPBE-D3(BJ)": 13.7, "CCSD(T)": 14.7}, {"member": "n = 2", "note": "[Ge(C₆H₄O₂)(OH)₄]²⁻ + C₆H₆O₂ ⇌ [Ge(C₆H₄O₂)₂(OH)₂]²⁻ + 2 H₂O.", "ωB97M-V": 10.7, "PBE0-D3(BJ)": 11.4, "r²SCAN-D4": 11.2, "LC-ωPBE-D3(BJ)": 11.5}], "agreement": {"margin": 0.5, "all methods": {"on_each_member's_sign": {"agree": 2, "disagree": 0}, "on_each_pair's_order": {"agree": 1, "disagree": 0}}, "PBE0-D3(BJ) against ωB97M-V": {"on_each_member's_sign": {"agree": 2, "disagree": 0}, "on_each_pair's_order": {"agree": 1, "disagree": 0}, "mean_difference": 0.65, "mean_absolute_difference_as_percent_of_the_mean_size": 5.5, "mean_absolute_difference_in_changes_between_members_as_percent_of_their_mean_size": 4.2}, "r²SCAN-D4 against ωB97M-V": {"on_each_member's_sign": {"agree": 2, "disagree": 0}, "on_each_pair's_order": {"agree": 1, "disagree": 0}, "mean_difference": 0.6, "mean_absolute_difference_as_percent_of_the_mean_size": 5.0, "mean_absolute_difference_in_changes_between_members_as_percent_of_their_mean_size": 8.3}, "LC-ωPBE-D3(BJ) against ωB97M-V": {"on_each_member's_sign": {"agree": 2, "disagree": 0}, "on_each_pair's_order": {"agree": 1, "disagree": 0}, "mean_difference": 0.7, "mean_absolute_difference_as_percent_of_the_mean_size": 5.9, "mean_absolute_difference_in_changes_between_members_as_percent_of_their_mean_size": 8.3}}}, {"quantity": "the product's shortest bond from the centre to that ligand, in Å", "methods_and_checks": ["B3LYP-D4 in C-PCM water, with no outer waters. Each species' form was chosen by ωB97M-V, allowing for outer waters, and so needn't be its lowest without them, or in another method."], "members": [{"member": "n = 1", "note": "In [Ge(C₆H₄O₂)(OH)₄]²⁻.", "B3LYP-D4": 1.967}, {"member": "n = 2", "note": "In [Ge(C₆H₄O₂)₂(OH)₂]²⁻.", "B3LYP-D4": 1.931}]}]}